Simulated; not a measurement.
{"formula": "RbZn2(BO3)Cl2", "space_group": "R32", "property": "point defect", "of": {"defect": "Li on Zn's site"}, "method": {"name": "HSE06 supercell at one k-point, with the atoms held where r²SCAN left them after a search in PBEsol, and corrected for its size", "program": "VASP 6.6.1, with our DFT code for the band gap and the permittivities, and pydefect 0.10.1 for the correction", "known_error": "Only two deep acceptors' levels were checked, which were 0.06 and 0.13 eV deeper than measured; it binds localised holes less deeply than our study in r²SCAN, by up to 2 eV in the widest gaps."}, "notes": ["Charges from +1 to −1 were calculated, in a supercell of 54 atoms whose images lie 9.9 Å apart. There, at one mean-value k-point, away from Γ, VASP relaxed nine defect structures with PBEsol, and then, with r²SCAN, the best at each charge that the defect held. A relaxation stops, often at its first step in the second functional, once it is predicted to gain under 4 meV more in the first or 8 meV in the second, and that gain is counted. One that runs out of steps may have up to 50 meV left. The size correction (after Kumagai and Oba) uses a static permittivity of 4.5 to 5.2 by axis.", "Only the nearest neighbours are listed, so longer bonds may be left out.", "The remaining notes are on the crystal's structure and ground state.", "The gap in r²SCAN is typically 20 to 30% too narrow, by our tests."], "caution": "Some of these results are doubtful; see the notes after them.", "values": {"host_band_gap_eV": 5.61, "stable_charges": [0, -1], "further_charges_may_be_stable": true, "transition_levels": [{"charges": "0/-1", "above_valence_band_eV": 1.01, "below_conduction_band_eV": 4.6}]}, "structure": {"cell": {"a": 4.972, "c": 27.379}, "sites": [["Rb", "3a", 0, 0, 0], ["Zn", "6c", 0, 0, 0.1926], ["B", "3b", 0, 0, 0.5], ["O", "9e", 0.7236, 0, 0.5], ["Cl", "6c", 0, 0, 0.275]], "relaxed_in": "r²SCAN", "starting_structure": "a calculated one from the Open Quantum Materials Database"}, "ground_state": {"method": "r²SCAN", "program": "our DFT code", "energy_above_hull_meV_per_atom": 0, "magnetic_order": "none"}, "notes_on_the_results": {"notes": ["VASP then ran HSE06 on two of the defect's structures and on the perfect cell, with the atoms held. Those are the states that were stable in r²SCAN or might become so, and the hybrid hasn't tested any other charge. The valence-band top is the perfect cell's highest level, moved by r²SCAN's step from its k-point to the true top, and the gap of 5.6 eV is HSE06's by our DFT code.", "As the Fermi level rises through the gap, the defect's charge goes from 0 to −1. (0/−1) lies 1.01 eV above the valence-band top and 4.60 eV below the conduction-band bottom. No positive state was found to be stable in the gap (but no starting structure put a second hole into the first one's distortion).", "Counting from the valence-band top, the study from r²SCAN's energies, in the same gap, has (0/−1) at 1.75 eV. That study's energy at a charge of 0 isn't plain r²SCAN's, whose self-interaction tends to spread a carrier. The trapped hole's energy is taken from its orbital, as calculated in the same structure without that carrier.", "At a charge of −1, it has 3 O at 1.92 Å and 1 Cl at 2.37 Å, where Zn had 3 O at 1.95 Å and 1 Cl at 2.26 Å. At a charge of 0, with one unpaired electron and 91% of the atoms' spin on one Cl and one O, it has 3 O at 1.84 to 1.91 Å and 1 Cl at 2.43 Å, where Zn had 3 O at 1.95 Å and 1 Cl at 2.26 Å, and lies 0.4 Å off the site, and one Cl atom has moved 1.1 Å off its site.", "With self-interaction taken out, the study in r²SCAN traps a hole 1.75 eV from the valence-band top, at a charge of 0. Methods can differ by half an eV or more on such a carrier, even on one structure.", "HSE06 often makes so wide a gap too narrow, by a few tenths of an eV or, in the widest, by over 2 eV, so levels may lie further from one edge or both than is given, and one just inside the true gap may be missed."]}, "run_times": {"this_property": ["Our DFT code, r²SCAN single point (9 atoms, 49 k-points): 8 s on 4 vCPUs (AMD EPYC).", "Our DFT code, HSE06 single point with band energies (9 atoms, 32 k-points, bands at 1 k-point): 23 s on 16 vCPUs (AMD EPYC).", "Our DFT code, r²SCAN single point with band energies (9 atoms, 108 k-points, bands at 4 k-points): 10 s on 4 vCPUs (AMD EPYC).", "Our DFT code, r²SCAN DFPT Γ-point phonons, permittivity and Born charges with their ground state (9 atoms, 49 k-points, further k-points of its own for the field's response): 23 s on 16 vCPUs (AMD EPYC).", "pydefect, finite-size charge corrections, 17 runs: 2 to 4 s each on 4 vCPUs (AMD EPYC), summing to 41 s.", "Its runs, timed or not, include those on the perfect crystal, and the semilocal search for the defect's structures."]}}